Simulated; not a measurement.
{"formula": "Ca8Ir2Ga", "space_group": "C2/m", "property": "plasma frequency and Fermi velocity", "method": {"name": "r²SCAN", "program": "The DFT code and BoltzTraP2 26.3.1", "known_error": "In our tests on 28 metals, its plasma frequencies missed the measured ones by 13% in the median and were mostly too high, most of all in the magnets Fe and FeSn, at 1.7 and 2.6 times the measured."}, "notes": ["BoltzTraP2 interpolated the bands from 1412 irreducible k-points. The sums over the Fermi surface are at 300 K, without spin–orbit coupling. The plasma frequency is Drude's, unscreened. All electrons are taken to have one mean free path λ, which isn't calculated. Correlations that make electrons heavier are left out."], "values": {"plasma_frequency_eV": 2.36, "rms_fermi_velocity_1e5_m_per_s": 2.73, "resistivity_times_mean_free_path_1e-16_ohm_m2": 26.5, "lowest_plasma_frequency_eV": 2.25, "highest_plasma_frequency_eV": 2.51, "resistivity_times_mean_free_path_along_best_axis_1e-16_ohm_m2": 23.5, "resistivity_times_mean_free_path_along_worst_axis_1e-16_ohm_m2": 29.4}, "structure": {"cell": {"a": 8.971, "b": 13.136, "c": 5.627, "beta": 103.52}, "sites": [["Ca", "4g", 0, 0.2427, 0], ["Ca", "4i", 0.3768, 0, 0.2044], ["Ca", "8j", 0.1936, 0.135, 0.581], ["Ir", "4h", 0, 0.3164, 0.5], ["Ga", "2a", 0, 0, 0]], "relaxed_in": "r²SCAN", "starting_structure": "a calculated one from the Alexandria database"}, "ground_state": {"method": "r²SCAN", "program": "dft", "energy_above_hull_meV_per_atom": 69, "magnetic_order": "none", "kind_of_order_is_decided_in_this_method": false}, "notes_on_the_results": {"notes": ["The plasma frequency is 2.51 eV at 24° from c, 2.32 along b and 2.25 at 2° from [101], with a root mean square of 2.36. On their own k-mesh, these sums have 0.84 states per eV and atom at the Fermi level.", "The resistivity times λ is 23.5 × 10⁻¹⁶ Ω m² at 21° from c, 27.3 along b and 29.4 along [101], with a harmonic mean of 26.5.", "The remaining notes are on the crystal's structure and ground state.", "The crystal's relaxation began in space group Cm with 11 atoms in the primitive cell, and ended within 0.03 Å of the higher symmetry of space group C2/m."]}, "run_times": {"this_property": ["r²SCAN single point with band energies, 7 runs (11 atoms, 160 k-points): from 11 s (bands at 74 k-points) to 79 s (bands at 1,412 k-points) on 16 vCPUs, summing to 4.4 min.", "BoltzTraP2, band interpolation and Boltzmann transport, 4 runs (11 atoms, 6 bands): from 2 s (74 irreducible k-points) to 9 s (1,412 irreducible k-points) on 4 vCPUs (AMD EPYC), summing to 15 s.", "Together these used 72 vCPU-minutes."]}}